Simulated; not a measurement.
{"formula": "Sr2RhAu3Ga4", "space_group": "P-4m2", "property": "relaxed structure and formation energy", "method": {"name": "r²SCAN", "program": "our DFT code", "known_error": "On alloys and other crystals with few anions or none in our tests, it missed measured formation enthalpies by 0.05 eV per atom and volumes by 1.5% on average. Its competing phases and elements may have used any of our builds. Put on one zero, their energies agreed within 0.13 meV per atom in nine of ten, but about one magnetic run in fifty ended in another state."}, "notes": ["A learned potential took the relaxation's first steps, and DFT finished it. No distortion of lower symmetry was looked for, except any that an order of spins or orbitals brings, so the crystal may be unstable against one.", "The values with spin–orbit coupling rest on a further run, with no atom moved. All the others leave it out. In our tests on six compounds, our DFT code and VASP differed by 0.01 eV per atom on average in the coupling's effect on the formation energy.", "The hull is built from a list of measured and predicted phases of these elements, in the same method. Most of those were relaxed by a learned potential and then loosely by DFT, which in a few left the potential's cell as it was.", "In our tests the cohesive energies of 22 transition metals missed by 0.4 eV per atom on average, and a compound carries its elements' errors in proportion.", "The states at the Fermi level are averaged over about 0.1 eV.", "A label such as Au1 counts that element's sites, in the structure's order.", "The formation energy is relative to fcc Sr (ferromagnetic in r²SCAN, unlike the real metal; the moments lower that metal by about 8 meV per Sr atom), fcc Rh, fcc Au and α-Ga.", "Our list of phases has no other structure of this formula, so none was compared."], "structure": {"cell": {"a": 4.365, "c": 10.827}, "sites": [["Sr", "2g", 0, 0.5, 0.2474], ["Rh", "1a", 0, 0, 0], ["Au", "1b", 0.5, 0.5, 0], ["Au", "2g", 0, 0.5, 0.637], ["Ga", "1c", 0.5, 0.5, 0.5], ["Ga", "1d", 0, 0, 0.5], ["Ga", "2g", 0, 0.5, 0.8789]], "relaxed_in": "r²SCAN", "before_relaxation": {"source": "a calculated one from the Alexandria database", "space_group": "P-4m2", "cell": {"a": 4.416, "c": 10.956}, "sites": [["Sr", "2g", 0, 0.5, 0.2461], ["Rh", "1a", 0, 0, 0], ["Au", "1b", 0.5, 0.5, 0], ["Au", "2g", 0, 0.5, 0.6391], ["Ga", "1c", 0.5, 0.5, 0.5], ["Ga", "1d", 0, 0, 0.5], ["Ga", "2g", 0, 0.5, 0.8794]]}}, "values": {"formation_energy_eV_per_atom": -0.651, "energy_above_hull_meV_per_atom": 32, "cohesive_energy_eV_per_atom": 3.72, "band_gap_eV": 0.0, "states_at_fermi_level_per_eV_per_atom": 0.52, "unenhanced_sommerfeld_coefficient_mJ_per_K2_per_mol_of_atoms": 1.22, "density_g_per_cm3": 9.24, "volume_Å3_per_atom": 20.63, "magnetic_order": "none", "formation_energy_with_spin_orbit_eV_per_atom": -0.669, "band_gap_with_spin_orbit_eV": 0.0, "states_at_fermi_level_with_spin_orbit_per_eV_per_atom": 0.5, "dimensions_of_bonding": 3, "is_polar": false, "nearest_neighbours_Å": {"Au–Ga": 2.55, "Rh–Ga": 2.55, "Sr–Au": 3.33}, "neighbours": {"Sr": "6 Au (4 at 3.33 and 2 at 3.46 Å), 8 Ga (4 at 3.38 and 4 at 3.50 Å) and 2 Rh at 3.46 Å", "Rh": "4 Ga at 2.55 Å, 4 Au at 3.09 Å and 4 Sr at 3.46 Å [distorted cuboctahedron]", "Au1": "4 Ga at 2.55 Å, 4 Rh at 3.09 Å and 4 Sr at 3.46 Å [distorted cuboctahedron]", "Au2": "5 Ga (1 at 2.62 and 4 at 2.64 Å) and 4 Sr at 3.33 Å", "Ga1 and Ga2": "4 Au at 2.64 Å, 4 Ga at 3.09 Å and 4 Sr at 3.50 Å [distorted cuboctahedron]", "Ga3": "2 Rh at 2.55 Å, 3 Au (2 at 2.55 and 1 at 2.62 Å) and 4 Sr at 3.38 Å"}, "lowest_mixture_of_other_formulas": [{"formula": "SrAu2Ga2", "space_group": "P4/nmm", "share_of_atoms": 0.5, "formation_energy_eV_per_atom": -0.64, "structure_is_from": "the Materials Project"}, {"formula": "SrAuGa", "space_group": "Imm2", "share_of_atoms": 0.3, "formation_energy_eV_per_atom": -0.726, "structure_is_from": "OQMD"}, {"formula": "RhGa", "space_group": "Pm-3m", "share_of_atoms": 0.2, "formation_energy_eV_per_atom": -0.727, "structure_is_from": "the Materials Project"}], "energy_above_that_mixture_meV_per_atom": 32}, "notes_on_the_results": {"notes": ["No lower state came from starting with parallel or opposed spins. The first, coarse run had moments, which died in the relaxation."]}, "run_times": {"relaxation_and_ground_state": ["The learned potential PET-MAD, first guess at the structure, which DFT may not use (10 atoms): 14 s on 4 vCPUs (AMD EPYC).", "Our DFT code, r²SCAN single point, 9 runs (10 atoms): from 12 s (196 k-points, light settings) to 30 s (192 k-points, spin-polarised, light settings) on 4 vCPUs (AMD EPYC), summing to 3.2 min.", "Our DFT code, r²SCAN single point, 3 runs (20 atoms, spin-polarised, light settings): from 21 s (98 k-points) to 37 s (100 k-points) on 16 vCPUs (AMD EPYC), summing to 91 s.", "Our DFT code, r²SCAN relaxation, 3 runs (10 atoms, 5 steps): from 18 s to 22 s (both of those: 196 k-points, spin-polarised) on 16 vCPUs (AMD EPYC), summing to 59 s.", "Our DFT code, r²SCAN single point with band energies (10 atoms, 256 k-points, bands at 121 k-points): 18 s on 16 vCPUs (AMD EPYC).", "Our DFT code, r²SCAN single point with density of states (10 atoms, 147 k-points, 1,176-point k-mesh for the density of states): 16 s on 16 vCPUs (AMD EPYC).", "Our DFT code, r²SCAN+SOC single point with density of states (10 atoms, 147 k-points, 1,176-point k-mesh for the density of states): 50 s on 16 vCPUs (AMD EPYC).", "Together these used 76 vCPU-minutes."]}}